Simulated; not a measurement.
{"formula": "C3H10NO5P", "space_group": "P2_1/c", "property": "refractive index and optical absorption", "method": {"name": "r²SCAN+rVV10 by independent particles, moved to HSE06's gap, without excitons, local fields, phonons or spin–orbit coupling", "program": "dft", "known_error": "In our tests on three crystals of molecules or rare-gas atoms the refractive index was 6 to 9% too high, partly because their relaxed cells are denser than the measured ones."}, "notes": ["The onsets rest on HSE06's gap, which is too narrow in such crystals, and leave out excitons, which lower a real edge and so take back much of that error, or reverse it. In our two tests, that gap lay 0.3 and 0.4 eV above the measured edge of absorption.", "The remaining notes are on the crystal's structure and ground state.", "In a crystal of molecules, the gap in r²SCAN+rVV10 was typically 35 to 45% narrower than by G₀W₀ in our tests."], "values": {"refractive_index_at_long_wavelengths": 1.55, "electronic_permittivity": 2.39, "refractive_index_at_589_nm": 1.56, "refractive_index_at_589_nm_by_polarisation": {"along b": 1.53, "nearly perpendicular to the bc plane": 1.55, "at 6° from c": 1.59}, "birefringence_at_long_wavelengths": 0.055, "birefringence_at_589_nm": 0.058, "abbe_number": 67, "onset_of_direct_absorption_at_1_per_μm_eV": 6.82, "onset_above_band_gap_eV": 0.09, "onset_of_direct_absorption_at_10_per_μm_eV": 8.02, "direct_absorption_at_589_nm_per_μm": 0, "efficiency_of_an_ideal_solar_cell_0.5_μm_thick_by_direct_absorption_percent": 0.0}, "structure": {"cell": {"a": 6.629, "b": 14.527, "c": 9.502, "beta": 127.55}, "sites": [["C", "4e", 0.0515, 0.1182, 0.1723], ["C", "4e", 0.1231, 0.5483, 0.3302], ["C", "4e", 0.3301, 0.5942, 0.3314], ["H", "4e", 0.0901, 0.0548, 0.6617], ["H", "4e", 0.1153, 0.1713, 0.273], ["H", "4e", 0.1354, 0.5553, 0.8051], ["H", "4e", 0.1407, 0.0254, 0.4405], ["H", "4e", 0.2216, 0.0824, 0.2062], ["H", "4e", 0.2403, 0.7444, 0.5588], ["H", "4e", 0.2145, 0.5063, 0.45], ["H", "4e", 0.2211, 0.1729, 0.5621], ["H", "4e", 0.3659, 0.1707, 0.0137], ["H", "4e", 0.4507, 0.1057, 0.689], ["P", "4e", 0.0802, 0.6733, 0.5385], ["O", "4e", 0.1398, 0.219, 0.9775], ["O", "4e", 0.2326, 0.6038, 0.6863], ["O", "4e", 0.2631, 0.1088, 0.604], ["O", "4e", 0.3427, 0.5882, 0.2093], ["O", "4e", 0.4891, 0.6394, 0.4804], ["N", "4e", 0.027, 0.5139, 0.8249]], "relaxed_in": "r²SCAN+rVV10", "starting_structure": "a measured one from the Crystallography Open Database"}, "ground_state": {"method": "r²SCAN+rVV10", "program": "dft", "energy_above_hull_meV_per_atom": 162, "magnetic_order": "none"}, "notes_on_the_results": {"notes": ["Every transition is moved up by 1.25 eV, which makes the least direct gap 6.74 eV, as in HSE06. That is also its band gap, to within 0.02 eV.", "The transition across r²SCAN+rVV10's least direct gap, at Γ, is weak: its Kane energy 2|p|²/m is 0.07 eV, as a mean over polarisations. That is summed over the 2 transitions within about 0.03 eV of the lowest. The first transition at that point whose mean Kane energy is 1 eV or more lies 1.47 eV higher.", "Some polarisation reaches 1 per μm at 6.77 eV, and at 6.98 eV all of them do, a spread of 0.22 eV. The first polarisation lies at 57° from c and the last nearly perpendicular to the ab plane, 16° apart.", "Up to 14 eV, the mean ε₂, smoothed by 0.1 eV, has peaks of 2.2 at 8.4 eV, 1.8 at 9.8 eV and 2.7 at 13.2 eV."]}, "run_times": {"this_property": ["HSE06 single point with band energies (80 atoms, 8 k-points, bands at 6 k-points): 52 s on 32 vCPUs (Intel Xeon).", "r²SCAN+rVV10 single point with independent-particle optics (80 atoms, 24 k-points, 12-point k-mesh for the optics, 307 bands, k·p interpolation between the k-points): 63 s on 16 vCPUs (Intel Xeon).", "r²SCAN+rVV10 single point with independent-particle optics (80 atoms, 24 k-points, 1 k-point for the optics, 125 empty bands): 47 s on 16 vCPUs (Intel Xeon).", "Together these used 57 vCPU-minutes."]}}